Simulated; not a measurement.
{"formula": "In4As3P", "space_group": "Pmm2", "property": "relaxed structure and formation energy", "method": {"name": "r²SCAN+rVV10", "program": "dft", "known_error": "On compounds with a large volume per atom in our tests, it missed measured formation enthalpies by 0.06 eV per atom and volumes by 1.7% on average. Its competing phases and elements may have used one too. Put on one zero, their energies agreed within 0.13 meV per atom in nine of ten, but about one magnetic run in fifty ended in another state."}, "notes": ["A learned potential took the relaxation's first steps, and DFT finished it. No distortion of lower symmetry was looked for, except any that an order of spins or orbitals brings, so the crystal may be unstable against one.", "The hull is built from a list of measured and predicted phases of these elements, in the same method. Most of those were relaxed by a learned potential and then loosely by DFT, which in a few left the potential's cell as it was.", "A label such as In1 counts that element's sites, in the structure's order.", "The formation energy is relative to fcc In, grey As and black P (measured enthalpies usually start from red P or else from white P, which lies higher).", "Our list of phases has no other structure of this formula, so none was compared.", "The relaxed crystal is itself among the listed phases, one from the Materials Project."], "caution": "Some of these results are doubtful; see the notes after them.", "values": {"formation_energy_eV_per_atom": -0.356, "energy_above_hull_meV_per_atom": 2, "cohesive_energy_eV_per_atom": 3.27, "band_gap_eV": 0.33, "gap_is_direct": true, "least_direct_gap_eV": 0.33, "density_g_per_cm3": 5.41, "volume_Å3_per_atom": 27.43, "magnetic_order": "none", "dimensions_of_bonding": 3, "is_polar": true, "nearest_neighbours_Å": {"In–P": 2.56, "In–As": 2.62}, "neighbours": {"In1": "4 As (2 at 2.62 and 2 at 2.63 Å) [InAs₄ tetrahedron]", "In2": "2 P at 2.57 Å and 2 As at 2.63 Å [InP₂As₂ tetrahedron]", "In3": "1 P at 2.56 Å and 3 As (2 at 2.63 and 1 at 2.64 Å) [InPAs₃ tetrahedron]", "As1": "4 In (2 at 2.63 and 2 at 2.64 Å)", "As2": "4 In (1 at 2.62 and 3 at 2.63 Å)", "P": "4 In (2 at 2.56 and 2 at 2.57 Å)"}, "lowest_mixture_of_other_formulas": [{"formula": "InAs", "space_group": "F-43m", "share_of_atoms": 0.75, "formation_energy_eV_per_atom": -0.36, "structure_is_from": "the Materials Project"}, {"formula": "InP", "space_group": "F-43m", "share_of_atoms": 0.25, "formation_energy_eV_per_atom": -0.353, "structure_is_from": "the Materials Project"}], "energy_above_that_mixture_meV_per_atom": 2}, "structure": {"cell": {"a": 4.264, "b": 8.531, "c": 6.032}, "sites": [["In", "1a", 0, 0, 0], ["In", "1b", 0, 0.5, 0.0151], ["In", "2h", 0.5, 0.2559, 0.4998], ["As", "1c", 0.5, 0, 0.2544], ["As", "2g", 0, 0.2536, 0.7538], ["P", "1d", 0.5, 0.5, 0.2532]], "relaxed_in": "r²SCAN+rVV10", "before_relaxation": {"source": "a calculated one from the Materials Project", "space_group": "Pmm2", "cell": {"a": 4.353, "b": 8.733, "c": 6.073}, "sites": [["In", "1a", 0, 0, 0], ["In", "1b", 0, 0.5, 0.0109], ["In", "2h", 0.5, 0.2556, 0.4971], ["As", "1c", 0.5, 0, 0.2528], ["As", "2g", 0, 0.2518, 0.7521], ["P", "1d", 0.5, 0.5, 0.2518]]}}, "notes_on_the_results": {"notes": ["With a gap as narrow as this crystal's, r²SCAN+rVV10 can put the wrong valley lowest, as it does in Ge.", "Through its 4 As, In1 shares corners with 12 In (In–As–In 109 to 110°). Through its 2 As and 2 P, In2 shares corners with 12 In (In–P/As–In 109 to 112°). Through its 3 As and 1 P, In3 shares corners with 12 In (In–P/As–In 109 to 112°).", "No moments survive from a start with parallel spins.", "The band gap is direct, at Γ.", "In r²SCAN+rVV10, a gap as narrow as this crystal's is often half the real one, or less."]}, "run_times": {"relaxation_and_ground_state": ["The learned potential PET-MAD, first guess at the structure, which DFT may not use (8 atoms): 13 s on 4 vCPUs (AMD EPYC).", "r²SCAN+rVV10 single point, 4 runs (8 atoms): from 7 s (48 k-points, light settings) to 17 s (180 k-points) on 4 vCPUs (AMD EPYC), summing to 54 s.", "r²SCAN+rVV10 relaxation (8 atoms, 90 k-points, 5 steps): 8 s on 16 vCPUs (AMD EPYC).", "r²SCAN+rVV10 single point with band energies (8 atoms, 108 k-points, bands at 135 k-points): 13 s on 16 vCPUs (AMD EPYC).", "r²SCAN+rVV10 single point with band energies, 2 runs (8 atoms, 108 k-points): 13 s (bands at 5 k-points) and 16 s (bands at 17 k-points) on 4 vCPUs (AMD EPYC).", "Together these used 12 vCPU-minutes."]}}